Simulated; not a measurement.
{"formula": "Rb2BiTe2", "space_group": "Cmc2_1", "property": "magnetic ground state among collinear orders", "method": {"name": "r²SCAN+rVV10", "program": "dft", "known_error": "On insulators without a U in our tests, it told rightly whether a magnet has a net moment or is an antiferromagnet in 124 of 135, missed measured ordered moments by 0.4 μB on average, and gave an order to 9 of 22 that really have none. Its competing phases and elements may have used any of our builds. Put on one zero, their energies agreed within 0.13 meV per atom in nine of ten, but about one magnetic run in fifty ended in another state."}, "notes": ["The moments are spins alone, and a site's is that within a sphere whose radius is about 0.4 of its atom's shortest bond.", "The values with spin–orbit coupling rest on a further run, with no atom moved and the spins started along c. All the others leave it out.", "The ground state's two gaps alone don't show whether spin–orbit coupling has inverted the bands.", "Without spin–orbit coupling, the gap in r²SCAN+rVV10 of a compound of Pb, Bi or Po can be far wider than the real one, as it is in PbTe and Bi₂Te₃.", "With spin–orbit coupling a gap in r²SCAN+rVV10 is usually too narrow, unless the bands are inverted, so it needn't be nearer the real one than the gap without."], "caution": "Some of these results are doubtful; see the notes after them.", "values": {"magnetic_order": "antiferromagnetic", "kind_of_order_is_decided_in_this_method": true, "net_moment_μB_per_formula_unit": 0.0, "site_moments_μB": {"Bi": [0.24, -0.24]}, "with_spin_orbit": {"sizes_of_spin_moments_μB": {"Bi": 0.17}}, "without_it_on_the_same_k_points": {"sizes_of_spin_moments_μB": {"Bi": 0.24}}, "list_of_orders": [{"order": "the ground state's order (spins opposed in all of the Bi–Bi pairs at 4.58 Å and none at 7.80 Å)", "energy_meV_per_magnetic_atom": -33}, {"order": "spins opposed in all of the Bi–Bi pairs at 4.58 Å and half at 7.80 Å", "energy_meV_per_magnetic_atom": -33}, {"order": "spins opposed in all of the Bi–Bi pairs at 4.58 Å and all at 7.80 Å", "energy_meV_per_magnetic_atom": -33}, {"order": "no moments", "energy_meV_per_magnetic_atom": 0}]}, "structure": {"cell": {"a": 4.576, "b": 13.237, "c": 13.995}, "sites": [["Rb", "4a", 0, 0.0632, 0], ["Rb", "4a", 0, 0.3153, 0.2063], ["Bi", "4a", 0, 0.3669, 0.8668], ["Te", "4a", 0, 0.0295, 0.2526], ["Te", "4a", 0, 0.2243, 0.4937]], "relaxed_in": "r²SCAN+rVV10", "starting_structure": "a calculated one from the Alexandria database"}, "ground_state": {"method": "r²SCAN+rVV10", "program": "dft", "energy_above_hull_meV_per_atom": 77}, "notes_on_the_results": {"notes": ["By their coarse meshes of k-points, the list's energies can be several meV off.", "Spins are opposed in all of the Bi–Bi pairs at 4.58 Å. The spins form (110) layers 1.1 to 3.2 Å apart, two up and two down.", "This is the lowest state found from ten collinear starts. The list's distances and energies, per Bi, are from rougher runs with fewer k-points, on the structure relaxed from parallel spins. With the two compared states relaxed and with the full k-points, this state lies 35 meV per Bi below the state without moments. In the list, the state at 0 is a metal."]}}